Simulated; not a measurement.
{"material": "amorphous C₆₀H₄₀ at 2.391 g/cm³", "nominal_atomic_percent": {"C": 60.0, "H": 40.0}, "how_its_cells_were_made": "Learned potentials (NEPs) cooled 6 melts of about 140 atoms (starting temperature 4000 K) at 8.8 to 140 K/ps, at the stated density. Of several coolings of each, the amorphous one of lowest energy was annealed by the learned potential PET-MAD. The amorphous ones were 6 from NEP89. VASP, in r²SCAN+rVV10 without spin, then relaxed each glass's atoms at 0 K. Springs hindered gas molecules from forming while it was hot. The density is an input. So fast a quench leaves far more dangling bonds than a real film has, and the composition may really crystallise or unmix.", "cell": "Number 6 of 6. One cell's values scatter about the glass's.", "atoms_in_the_cell": {"C": 84, "H": 56}, "structure": {"method": "A learned potential's quench, last relaxed in r²SCAN+rVV10 by our DFT code.", "cubic_cell_side_angstrom": 9.045, "positions_angstrom": {"C": [[2.86, 0.83, 6.26], [7.62, 8.39, 4.76], [8.95, 0.32, 6.53], [5.62, 3.01, 1.91], [5.54, 7.96, 2.4], [6.81, 7.48, 2.43], [3.88, 8.77, 8.61], [2.54, 8.89, 0.05], [7.26, 1.44, 2.71], [1.15, 6.73, 6.86], [8.87, 8.33, 5.55], [2.08, 7.87, 1.01], [3.69, 4.91, 1.12], [7.04, 0.76, 4.91], [8.8, 1.68, 0.21], [1.31, 4.09, 1.47], [7.77, 4.1, 5.53], [0.56, 7.24, 5.65], [7.76, 3.72, 3.04], [0.71, 2.19, 8.15], [8.66, 6.55, 3.53], [4.19, 0.68, 5.57], [8.48, 3.82, 6.69], [3.6, 6.98, 6.24], [2.47, 6.08, 6.67], [4.53, 7.28, 1.5], [0.81, 1.0, 1.25], [2.21, 1.25, 0.62], [6.21, 1.05, 3.69], [4.86, 5.77, 1.58], [3.14, 7.65, 2.03], [5.18, 0.55, 6.7], [6.97, 5.36, 5.59], [1.9, 1.42, 3.47], [2.6, 4.67, 2.14], [5.65, 4.44, 7.52], [2.0, 1.93, 8.37], [7.91, 2.84, 0.69], [1.1, 4.74, 0.17], [5.49, 6.83, 7.96], [4.44, 7.46, 8.9], [4.51, 8.57, 4.63], [3.0, 2.32, 2.99], [7.18, 6.73, 1.19], [0.81, 8.5, 1.51], [4.85, 4.51, 4.89], [5.36, 1.67, 8.92], [3.52, 7.45, 4.79], [0.12, 2.63, 6.87], [9.02, 1.66, 5.92], [7.79, 3.22, 4.45], [8.9, 5.71, 2.42], [8.21, 1.79, 4.72], [8.55, 1.36, 3.26], [3.37, 1.76, 1.57], [6.41, 0.66, 0.32], [2.67, 3.81, 3.38], [0.26, 6.6, 7.88], [6.16, 5.56, 8.41], [6.18, 5.56, 0.87], [7.75, 7.59, 3.49], [0.69, 1.44, 2.65], [4.63, 2.49, 0.94], [4.42, 0.95, 7.98], [1.18, 4.05, 3.8], [6.55, 1.06, 6.36], [5.54, 5.12, 6.14], [3.93, 3.69, 0.27], [5.0, 6.5, 6.53], [5.14, 9.04, 3.33], [7.6, 0.38, 7.24], [0.48, 6.26, 4.62], [1.22, 5.14, 4.74], [2.76, 3.56, 5.88], [3.38, 4.25, 4.72], [0.26, 5.78, 0.03], [3.74, 3.04, 6.89], [7.77, 0.64, 8.71], [8.52, 6.12, 1.18], [3.19, 1.75, 7.44], [0.31, 4.34, 2.62], [2.32, 4.96, 5.66], [4.28, 4.02, 7.91], [7.1, 2.75, 2.02]], "H": [[1.57, 1.7, 4.45], [1.86, 6.94, 0.51], [3.77, 0.79, 1.78], [7.26, 8.39, 7.22], [3.14, 5.54, 0.43], [1.98, 2.87, 5.67], [7.24, 3.01, 8.91], [5.23, 3.69, 2.64], [0.78, 3.2, 4.32], [6.59, 2.15, 6.43], [1.84, 8.77, 8.26], [7.16, 4.63, 3.03], [5.86, 2.4, 8.3], [2.67, 5.7, 7.65], [2.08, 1.21, 5.66], [3.78, 6.61, 4.16], [7.5, 6.06, 6.23], [0.68, 8.31, 2.56], [8.2, 8.74, 9.02], [3.76, 4.94, 7.77], [5.4, 8.15, 5.04], [0.68, 0.13, 7.26], [2.25, 0.39, 3.58], [6.85, 5.83, 4.62], [8.46, 4.53, 7.5], [6.0, 8.73, 0.17], [4.61, 2.76, 6.32], [5.62, 7.13, 5.91], [2.27, 5.64, 2.49], [6.37, 3.64, 7.46], [2.81, 6.93, 2.74], [8.4, 7.17, 7.74], [6.97, 7.76, 5.38], [6.28, 7.55, 7.86], [7.07, 7.44, 0.39], [5.15, 5.2, 4.11], [2.92, 3.34, 0.13], [3.89, 2.1, 3.56], [1.46, 3.03, 1.35], [5.34, 8.55, 6.82], [2.46, 8.95, 6.61], [5.64, 1.97, 3.82], [5.05, 5.57, 2.63], [3.21, 8.54, 2.62], [6.62, 4.65, 1.23], [3.58, 6.82, 8.78], [2.5, 7.75, 4.56], [8.47, 3.74, 0.73], [9.0, 8.03, 1.05], [4.44, 0.6, 2.82], [1.68, 4.41, 8.38], [4.37, 1.61, 5.05], [6.59, 0.69, 1.41], [5.4, 3.59, 4.66], [7.21, 5.65, 8.14], [3.52, 7.85, 6.88]]}}, "density": {"method": "It's an input.", "g_per_cm3": 2.39}, "pressure": {"method": "The static pressure at that density, in r²SCAN+rVV10 by our DFT code.", "known_error": "It was within 1.5 GPa of VASP's in 19 films. It depends on the quench, and isn't a prediction of a deposited film's stress.", "caution": "Some of these results are doubtful; see the notes after them.", "gpa": 19.5, "notes_on_the_results": {"caution": ["At this density the quenched network is strongly compressed, so the values below aren't those of a film that is free of stress."]}}, "thermal_conductivity": {"method": "Calculated by the harmonic theory of Allen and Feldman, in r²SCAN+rVV10 without spin, by our plane-wave PAW DFT code. That relaxed the cell's atoms again at its volume, to 0.003 eV/Å, and found its force constants by perturbation theory, at 500 eV and the k-point (¼, ¼, ¼). They were interpolated to 4×4×4 wavevectors. The long-ranged forces of the Born charges are left out in this cell, where the filled and empty levels at that k-point, which may be a defect's, lie within 0.5 eV, and the levels there are smeared by 0.05 eV. A mode's diffusivity sums its couplings to the others by the heat flux, and we gave that sum's delta function a Gaussian's standard deviation of 2.7 meV, which is four spacings of the lower half of the modes. The modes have Bose–Einstein statistics, and the structure is frozen at every temperature. Anharmonicity, the long free paths of sound waves, any electrons' heat and a film's interfaces are left out.", "known_error": "It failed its check, and can read far too low. For 17 films of silicon nitride, silicon and carbon at room temperature, it gave a median 0.7 of the measured value, and 0.4 to 1.0 for eight in ten. It told them apart no better than one constant does. Hydrogenated silicon came out at a third of the measured value, and a bulk diamond-like carbon at under a tenth. Three carbon films read 0.8 to 1.5 at room temperature, and 0.4 to 0.9 at 100 K.", "cautions": ["Some of these results are doubtful; see the notes after them."], "at_300_k_w_per_m_k": 1.55, "along_x_y_and_z_at_300_k_w_per_m_k": [1.51, 1.29, 1.86], "by_temperature_w_per_m_k": {"100 K": 0.431, "150 K": 0.763, "200 K": 1.07, "250 K": 1.33, "300 K": 1.55, "400 K": 1.9, "500 K": 2.13, "600 K": 2.3}, "notes_on_the_results": {"cautions": ["In this cell, halving or doubling the Gaussian changes the value at 300 K by 13%.", "In this cell, halving or doubling the Gaussian changes the value at 100 K by 37%."]}}, "run_times": ["r²SCAN+rVV10 relaxation, perturbation theory and Allen–Feldman sums in our DFT code (140 atoms): 298 s on 16 vCPUs (AMD EPYC)."]}